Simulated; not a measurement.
{"formula": "Nb2NiSe4S2", "space_group": "C2/m", "property": "electric field gradients and quadrupole couplings", "method": {"name": "r²SCAN+rVV10", "program": "our DFT code", "known_error": "In our tests on 74 crystals, 83 quadrupole couplings of various elements lay typically 10% from the measured ones, and within 25% four times in five, though small ones can be far off."}, "notes": ["The gradients are for atoms at rest. Vzz is the tensor's principal value of largest size. A coupling is the size of eQVzz/h, for the isotope's tabulated quadrupole moment Q (Stone, IAEA, INDC(NDS)-0833, 2021). A site's number counts its element's sites in the structure's order.", "The gradient at Ni is less sure than the known error says. In our repeats of gradients over 0.3 × 10²¹ V/m² that passed our other checks, our DFT code's and VASP's sizes differed by over a quarter at 17 of 48 sites of Ni and 12 of 44 of Ir, against 4% of all others."], "caution": "Some of these results are doubtful; see the notes after them.", "values": {"sites": {"Ni": {"Vzz_1e21_V_per_m2": -8.78, "asymmetry": 0.14, "isotope": "61Ni", "quadrupole_coupling_size_MHz": 34.4, "highest_NQR_line_MHz": 17.3}, "Nb": {"Vzz_1e21_V_per_m2": 4.28, "asymmetry": 0.57, "Vzz_axis": "at 50° to its shortest bond (to S)", "isotope": "93Nb", "quadrupole_coupling_size_MHz": 33.1, "highest_NQR_line_MHz": 5.37}, "Se1": {"Vzz_1e21_V_per_m2": -13.1, "asymmetry": 0.79}, "Se2": {"Vzz_1e21_V_per_m2": 9.7, "asymmetry": 0.07}, "S": {"Vzz_1e21_V_per_m2": -0.96, "asymmetry": 0.85, "isotope": "33S", "quadrupole_coupling_size_MHz": 1.61, "highest_NQR_line_MHz": 0.898}}}, "structure": {"cell": {"a": 12.527, "b": 3.368, "c": 10.256, "beta": 118.89}, "sites": [["Ni", "2a", 0, 0, 0], ["Nb", "4i", 0.3165, 0, 0.7052], ["Se", "4i", 0.0037, 0, 0.228], ["Se", "4i", 0.2103, 0, 0.1197], ["S", "4i", 0.3345, 0, 0.4626]], "relaxed_in": "r²SCAN+rVV10", "starting_structure": "a calculated one from the Open Quantum Materials Database"}, "ground_state": {"method": "r²SCAN+rVV10", "program": "our DFT code", "energy_above_hull_meV_per_atom": 40, "magnetic_order": "none"}, "notes_on_the_results": {"notes": ["By Löwdin's projections, Nb's d orbitals hold 3.95 electrons, and dxy + dx²−y² − (dxz + dyz)/2 − dz² is +0.10, with z along the axis of Vzz. These counts move charge from anions to cations, so they compare only between sites with like neighbours, and to about 0.03 electron. A positive imbalance makes Vzz more positive, but uneven p orbitals, which aren't counted, often outweigh it.", "At Ni, Se1, Se2 and S, a coarser mesh of k-points may change the gradient by up to a quarter, or by 0.04 × 10²¹ V/m² where it is small.", "Where the asymmetry is near 1, Vzz's sign and axis say little."]}, "run_times": {"this_property": ["Our DFT code, r²SCAN+rVV10 single point with electric field gradients, 2 runs (9 atoms): 31 s (1,152 k-points) and 62 s (2,100 k-points) on 16 vCPUs (Intel Xeon).", "Our DFT code, r²SCAN+rVV10 single point (9 atoms, 480 k-points): 28 s on 16 vCPUs (Intel Xeon).", "Together these used 32 vCPU-minutes."]}}